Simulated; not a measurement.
{"property": "binding of a point defect to a dislocation", "host": "AlAs", "host_structure": "zinc-blende", "dislocation": "30° Shockley partial", "burgers_vector": "1/6⟨112⟩, 2.32 Å long", "line": "⟨110⟩", "glide_plane": "{111}", "core": "Al core", "form": "glide set, with its core atoms paired along the line", "defect": "S in place of As", "series": ["Substitutes for As, and its vacancy, at the 30° Shockley partial (Al core) in AlAs, by defect", "S in place of As at the dislocations of AlAs, by dislocation"], "definition": "The defect's energy in the perfect crystal less that at its best place found at the core, each over the same cell without it, so that a positive value means attraction. The defect is defined by the atoms added and removed, and may take any shape. The main value has the Fermi level at the middle of each method's own gap, and on each side the charge that HSE06 makes stable there, among those found. The cores' own bands keep their filling.", "cell": "A periodic cell of 576 atoms, 16.1 Å long along the line, has two straight dislocations of opposite sign, joined by a ribbon of intrinsic stacking fault. Each lies 19 Å from the nearest other, and the cell was strained to cancel its mean stress, except along the line. The two cores are chemically unlike, and can carry opposite charges, which shifts each one's electrostatic potential. One dislocation takes the defect.", "method": "Plane-wave PAW DFT in our DFT code, at 0 K, with no vibrations or spin–orbit coupling. Every run has a cutoff of 330 eV (the middle of its fade, and below the program's default for many elements), with our DFT code's larger frozen core for As, and Gaussian smearing of 0.01 eV. r²SCAN relaxed the structures, at its own lattice. The values in HSE06 and a dielectric-dependent r²SCAN hybrid (12.1% exact exchange, which is 1/ε∞ in r²SCAN) are single points on those. Each supercell's energy follows our DFT code's search for lower electronic states, magnetic ones included. The reference is a perfect supercell of 576 atoms with the same length along the line. Forces are under 0.02 eV/Å, at the k-point (¼, ¼, ¼). Charged cells have Kumagai and Oba's correction, with r²SCAN's static permittivity (a mean of 10.3), and the two cells are aligned by the potential at the atoms farthest from the cores. A charge counts only where our own test finds its carriers bound to the defect, and not spread through the cell or along a core. A carrier that only a hybrid's own relaxation would trap is missed.", "search": "At the core the learned potential PET-MAD made 68 relaxations, from unlike sites and from random leaps. At each charge of the main search another learned potential relaxed 48 starts. DFT relaxed 17 structures: the lowest of those and some sites picked for their strain or bonding, and at other charges its own lowest and some with a bond opened. The perfect crystal was searched likewise, with 3 in DFT.", "known_errors": "This kind of calculation missed its small check against measurements. In Si, r²SCAN binds neutral O 44% and neutral B 90% more strongly than measured, and neutral Au 53% more weakly, though measurements average over sites. A weaker check of sites, mostly against images of nitride alloys, passed with 9 of 10: in eight cases in GaN, AlN and diamond (four from one experiment) r²SCAN puts the solute on the observed side of the core, as its size alone would, and in GaN it picks the dislocation that gathers more Al, but not the one that gathers more Mg. Binding energies in other hosts, and the charge levels, are unchecked. In 15 repeats, a cell with 1.8 times the atoms changed r²SCAN's binding by 0.025 eV (3%) on average, and by up to 0.08 eV (20%) for a charged dopant in GaAs. In 5, a longer line changed it by 0.016 eV (1%) on average. In 29 random cases, two searches from different seeds, one twice as wide and neither with exchanges of atoms, gave main values within 0.05 eV in 25. For a vacancy and an interstitial in SiC they differed by 0.6 and 0.7 eV (19 and 66%). In 6 cases the energy at some charge differed by over 0.1 eV, so the other charges and the levels are less sure. On 67 bindings in 14 semiconductors, r²SCAN in VASP differed by 0.024 eV (2%) on average, and at most by 0.18 eV (43%), for Cu in InP. That leaves out five in which VASP ended in another spin state, and those in which it gave no value. In 58 tests of r²SCAN, PBEsol and RPBE on small cells, these settings gave forces within 0.5% of those at 600 eV with the default cores.", "doubts": ["A charged defect's binding here includes the electrostatic potential of a charged line, which depends on the distance to the other core, and in a real crystal on its screening."], "charge": {"at_the_core": 1, "in_the_perfect_crystal": 1}, "binding_energy_eV": {"r²SCAN": 0.53, "HSE06": 0.54, "dielectric-dependent r²SCAN hybrid": 0.55}, "agreement": "All find attraction. They span 0.02 eV, or 4% of their mean size.", "by_charge": {"+2": {"r²SCAN at the core": "4 Al at 2.39–2.47 Å, 1.0 μB, but not stable while the clean core is neutral, so the core itself may hold these carriers", "r²SCAN in the perfect crystal": "not calculated"}, "+1": {"r²SCAN at the core": "4 Al at 2.40–2.45 Å, 0.0 μB", "r²SCAN in the perfect crystal": "4 Al at 2.47 Å, 0.0 μB", "binding_eV": {"r²SCAN": 0.53, "HSE06": 0.54}}, "0": {"r²SCAN at the core": "changes the other dislocation's bonds, probably by passing carriers to it", "r²SCAN in the perfect crystal": "leaves electrons in a band"}, "−1": {"r²SCAN at the core": "changes the other dislocation's bonds, probably by passing carriers to it", "r²SCAN in the perfect crystal": "leaves electrons in a band"}}, "charge_levels": {"about": "Transitions between the charges that count, in eV above the perfect crystal's valence edge, so with no shallow, hydrogen-like ones. HSE06 has only the charges that r²SCAN makes stable in or near its gap, at the core or in the crystal. The core's are given only within the window in which the clean core stays neutral, as judged by the clean array's bands and by opening a bond to trap two carriers.", "r²SCAN": {"crystal's_gap": 1.81, "in_the_perfect_crystal": "none found", "window": [0.69, 1.4], "at_the_core": "none found", "binding_eV_with_the_Fermi_level_at_the_window's_ends": [0.53, 0.53]}, "HSE06": {"crystal's_gap": 2.09, "in_the_perfect_crystal": "none found", "window": [0.86, 1.83], "at_the_core": "none found", "binding_eV_with_the_Fermi_level_at_the_window's_ends": [0.54, 0.54]}}, "by_place": {"about": "r²SCAN's binding at each unlike place that it relaxed, with the charge +1 there and in the perfect crystal.", "columns": ["x from the core's middle (Å)", "y", "the clean site's volume (% over the crystal's)", "nearest atoms", "binding (eV)"], "rows": [[0.1, 3.0, -1.0, "4 Al at 2.40–2.45 Å", 0.53], [0.1, 3.0, -0.2, "4 Al at 2.40–2.47 Å", 0.52], [-2.1, -0.5, -0.8, "4 Al at 2.41–2.48 Å", 0.43], [2.3, -0.5, 0.3, "4 Al at 2.42–2.50 Å", 0.39], [-1.0, 6.2, -2.2, "4 Al at 2.43–2.47 Å", 0.28], [2.1, -0.4, 8.7, "4 Al at 2.45–2.55 Å", 0.2], [8.8, -10.4, 0.0, "4 Al at 2.47–2.48 Å", -0.01, "between the dislocations"], [-0.4, -3.7, 4.3, "4 Al at 2.39–2.75 Å", -0.05]]}, "structures_in_r²SCAN": {"about": "Of the main states. Atoms are given in Å from the guest, with z along the line, and at the core y normal to {111}. The crystal's nearest neighbours are 2.46 Å apart. A Löwdin charge depends on its basis, and suits only a comparison of the two places.", "clean_core": {"period_ang": 8.03, "in_8.03_ang_of_line": {"rings_of_3_4_5_or_7_atoms": {"5": 3}, "atoms_without_their_four_usual_neighbours": {"Al bonded to 1 Al and 3 As": 2}}, "shortest_and_longest_bonds_ang": {"Al–As": [2.41, 2.56], "Al–Al": [2.59, 2.59]}, "least_and_greatest_bond_angle_deg": [87, 128]}, "at_the_core": {"ang_from_the_core's_middle": 3.0, "side": "the extra half-plane's (compressed)", "clean_site's_Voronoi_volume_percent_over_the_crystal's": -1.0, "clean_site's_neighbours": {"Al": 4}, "electron's_potential_energy_at_the_clean_site_over_the_far_atoms'_eV": 0.4, "nearest_atoms": "4 Al at 2.40–2.45 Å", "ang_off_its_site": 0.04, "host_atoms_that_moved_over_0.3_bonds": 0, "Lowdin_charge_e": -0.23, "moment_added_to_the_cell_muB": 0.0, "charge_correction_eV": 0.08, "atoms": ["S 0.00 0.00 0.00", "Al -1.11 0.71 -2.00", "Al 2.30 0.70 -0.18", "Al -0.02 -2.36 0.67", "Al -1.11 0.76 2.05", "As -3.35 -0.18 -1.83", "As 3.38 -0.20 1.79", "As -1.11 3.15 -1.99", "As 2.32 3.13 -0.14", "As -1.13 3.18 1.99", "As 1.95 -3.39 -0.43", "As -3.35 -0.20 2.15", "As 0.05 -0.08 -3.99", "As 0.05 -0.03 4.01", "Al 0.05 -2.36 3.26", "As 3.40 -0.17 -2.21", "As -2.14 -3.46 0.26"]}, "in_the_perfect_crystal": {"nearest_atoms": "4 Al at 2.47 Å", "ang_off_its_site": 0.0, "host_atoms_that_moved_over_0.3_bonds": 0, "Lowdin_charge_e": -0.24, "moment_added_to_the_cell_muB": 0.0, "charge_correction_eV": 0.08, "atoms": ["S 0.00 0.00 0.00", "Al 2.33 0.82 0.00", "Al 0.00 -2.47 0.00", "Al -1.16 0.82 2.02", "Al -1.16 0.82 -2.02", "As -1.15 3.27 -1.99", "As -3.46 -0.01 1.99", "As -1.15 3.27 1.99", "As 1.16 -3.25 -2.00", "As -3.46 -0.01 -1.99", "As 3.45 -0.01 2.00", "As 1.16 -3.25 2.01", "As 3.45 -0.01 -2.01", "As -2.31 -3.25 0.00", "As 2.30 3.27 0.00", "As 0.01 -0.01 -4.00", "As 0.01 -0.01 4.00"]}}, "run_times": ["r²SCAN relaxation of the host alone in the dipole's cell, with a search for lower electronic states, in our DFT code (576 atoms): 28 s on one H100.", "a search of a defect's sites and shapes, with the learned potential PET-MAD, 2 runs (576 atoms): 158 to 236 s each on 16 vCPUs (AMD EPYC).", "r²SCAN relaxation of the defect in the dipole's cell, with a search for lower electronic states, in our DFT code, 17 runs (576 atoms): 28 to 148 s each on one H100.", "relaxations with a learned potential, and not DFT, 7 runs (576 atoms): 2 to 9 s each on one shared H100.", "HSE06 single point of the defect in the dipole's cell, with a search for lower electronic states, in our DFT code, 3 runs (576 atoms): 50 to 55 s each on one H100.", "HSE06 single point of the host alone in the dipole's cell, with a search for lower electronic states, in our DFT code (576 atoms): 48 s on one H100.", "r²SCAN relaxation of carriers that the clean core traps, in the dipole's cell, with a search for lower electronic states, in our DFT code, 2 runs (576 atoms): 27 to 141 s each on one H100.", "HSE06 single point of carriers that the clean core traps, in the dipole's cell, with a search for lower electronic states, in our DFT code (576 atoms): 49 s on one H100.", "dielectric-dependent r²SCAN hybrid single point of the defect in the dipole's cell, with a search for lower electronic states, in our DFT code (576 atoms): 68 s on one H100.", "dielectric-dependent r²SCAN hybrid single point of the host alone in the dipole's cell, with a search for lower electronic states, in our DFT code (576 atoms): 67 s on one H100.", "r²SCAN relaxation of the host alone in the perfect supercell, with a search for lower electronic states, in our DFT code (576 atoms): 24 s on one H100.", "r²SCAN relaxation of the defect in the perfect supercell, with a search for lower electronic states, in our DFT code, 3 runs (576 atoms): 27 to 58 s each on one H100.", "HSE06 single point of the defect in the perfect supercell, with a search for lower electronic states, in our DFT code (576 atoms): 49 s on one H100.", "HSE06 single point of the host alone in the perfect supercell, with a search for lower electronic states, in our DFT code (576 atoms): 50 s on one H100.", "dielectric-dependent r²SCAN hybrid single point of the defect in the perfect supercell, with a search for lower electronic states, in our DFT code (576 atoms): 69 s on one H100.", "dielectric-dependent r²SCAN hybrid single point of the host alone in the perfect supercell, with a search for lower electronic states, in our DFT code (576 atoms): 72 s on one H100."]}